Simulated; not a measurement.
{"formula": "TlAsO2", "space_group": "Cc", "property": "Bader charges", "method": {"name": "r²SCAN+rVV10, with Bader's analysis of the density", "program": "our DFT code", "known_error": "In our tests on over 100 crystals, our DFT code's and VASP's mean charges of an element differed by 0.01 e in the median, and by about 0.3 e at most, in perchlorates, where our DFT code's match a calculation with all the electrons."}, "notes": ["A Bader charge is not an oxidation state: in a salt it's usually smaller, and in an alloy it also counts how the atoms share the space.", "Our own script averages the atoms' charges, and gives any maximum of the density on a bond between two like atoms of a non-metal or metalloid to those atoms.", "The values leave out spin–orbit coupling.", "The remaining notes are on the crystal's structure and ground state.", "The gap in r²SCAN+rVV10 is typically 20 to 30% too narrow, by our tests.", "With spin–orbit coupling a gap in r²SCAN+rVV10 is usually too narrow, so it needn't be nearer the real one than the gap without."], "caution": "The crystal's structure or ground state is in some doubt; see the notes after the results.", "values": {"mean_charges_e": {"Tl": 0.74, "As": 1.74, "O": -1.24}, "mean_basin_volumes_Å3": {"Tl": 27.6, "As": 17.7, "O": 14.0}}, "structure": {"cell": {"a": 12.633, "b": 5.181, "c": 4.737, "beta": 108.98}, "sites": [["Tl", "4a", 0, 0.2508, 0], ["As", "4a", 0.2359, 0.2855, 0.7375], ["O", "4a", 0.0957, 0.2193, 0.5798], ["O", "4a", 0.2346, 0.3798, 0.1094]], "relaxed_in": "r²SCAN+rVV10", "starting_structure": "a calculated one, made by putting other elements into a structure from the Materials Project or the Crystallography Open Database and relaxing it with the learned potential PET-OMat"}, "ground_state": {"method": "r²SCAN+rVV10", "program": "our DFT code", "energy_above_hull_meV_per_atom": 0, "magnetic_order": "none"}, "notes_on_the_results": {"notes": ["The remaining notes are on the crystal's structure and ground state.", "Learned potentials relaxed some other structures of this formula and put them higher, and DFT didn't calculate them, so one may still be lower."]}, "run_times": {"this_property": ["Our DFT code, r²SCAN+rVV10 single point with Bader charges (8 atoms, 256 k-points): 44 s on 4 vCPUs (Intel Xeon)."]}}